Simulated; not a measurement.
{"title": "Co-reactant's ligand exchange, on α-cristobalite SiO₂(101) with 4.9 single silanols per nm²: first VCl₄ binds at O–H and loses Cl as HCl; and in this step NH₃ replaces the grafted group's Cl with NH₂, releasing HCl", "sort": "co-reactant's ligand exchange", "process": "Steps of this sort occur in a co-reactant's half-cycle of atomic layer deposition. These molecules and this surface are one of many combinations that were calculated for comparison, and need not be a working process.", "equation": "O–VCl₃* + NH₃ → O–VCl₂(NH₂)* + HCl", "notation": "A star marks what is bound to the surface. The atoms before a grafted atom count the surface's hydrogens that its ligands have taken, and it may be bonded to more.", "surface": "α-cristobalite SiO₂(101) with 4.9 single silanols per nm², carrying the product of O–H* + VCl₄ → O–VCl₃* + HCl. Its V atom is bonded to one O and one OH of the face's own", "molecules": ["VCl₄, vanadium tetrachloride", "NH₃, ammonia", "HCl, hydrogen chloride"], "series": [{"series": "on α-cristobalite SiO₂(101) with 4.9 single silanols per nm²: first MCl₄ binds at O–H and loses Cl as HCl; and in this step NH₃ replaces the grafted group's Cl with NH₂, releasing HCl", "what_changes": "the central atom M", "here": "V"}, {"series": "on α-cristobalite SiO₂(101) with 4.9 single silanols per nm²: first VL₄ binds at O–H and loses L as HL; and in this step NH₃ replaces the grafted group's L with NH₂, releasing HL", "what_changes": "the ligand L", "here": "Cl"}, {"series": "on α-cristobalite SiO₂(101) with 4.9 single silanols per nm²: first a precursor of V binds at O–H and loses Cl as HCl; and in this step NH₃ replaces the grafted group's Cl with NH₂, releasing HCl", "what_changes": "the rest of the precursor", "here": "VCl₄"}, {"series": "on α-cristobalite SiO₂(101) with 4.9 single silanols per nm²: first VCl₄ binds at O–H and loses Cl as HCl; and in this step HY replaces the grafted group's Cl with Y, releasing HCl", "what_changes": "the molecule HY", "here": "NH₃"}], "method": {"slab": "The slab was cut from the bulk crystal, with two sheets of tetrahedra. Its lowest layers are held at the bulk's places, and their cut bonds are capped with H. Its top was annealed with the learned potential PET-MAD-S 1.6, and r²SCAN+rVV10 then chose among several forms. The cell has r²SCAN+rVV10's own lattice constants. For this record DFT relaxed all but the 40 held atoms of the slab's 115 (VSi₃₂H₁₅O₆₄Cl₃), in a periodic cell of 12.86 by 12.86 Å at 99° (1.63 nm²) that is 25 Å high.", "dft": "Plane-wave PAW DFT in our DFT code, with a cutoff of 540 eV (around which the plane waves fade out), the Γ point alone, Gaussian smearing of 0.01 eV and a dipole correction. Each gas is one molecule in a box, at the same cutoff. Structures were converged on r²SCAN+rVV10's own forces, to 0.03 eV/Å unless a doubt says otherwise, by our optimiser, in which a learned potential only chooses the next point. Each energy is then a single point with a search for lower electronic states, magnetic ones included. The values in HSE06-D3(BJ), rev-vdW-DF2 and RPBE are such single points on r²SCAN+rVV10's structures, and not those methods' own minima or saddles. RPBE has no dispersion term, so can put a state that dispersion binds, as it does a large adsorbed molecule, far too high.", "search": "Paths were searched with the potential PET-MAD (PET-MAD-S 1.6, learned from r²SCAN without spin), with D3(BJ) added. From 9 choices of reacting atoms it relaxed 195 poses with the bonds half made, tried to climb from 34 of them to saddles, and drove the bonds from 20 other starts, and found 16 paths, repeats included. The choices were of these sorts: at the grafted V, with the molecule's hydrogen going straight to the Cl; at the grafted V, with the molecule's proton passed on by an OH bonded to one Si; at the grafted V, with the molecule's proton passed on by an OH bonded to one Si and one V. A second learned potential made 153 further searches for saddles and relaxed 200 poses of the adsorbed gas. 6 of the lowest paths were then tried in DFT. The record gives one that runs downhill from the gas if there is one, and otherwise the lowest, preferring those without side reactions. Each saddle has a negative curvature in DFT, and was followed down on both sides. A lower path, or another reaction altogether, may exist. Any barrier between the gas and the path's start wasn't searched for in DFT.", "clusters": "A value “on a cluster” is the slab's in HSE06-D3(BJ), plus the named method's less HSE06-D3(BJ)'s on H12Cl3NO3Si2V, which is cut from each structure around the reacting atoms, with H on its 7 cut bonds. A gas is its own cluster. Those runs are our DFT code's, all-electron and scalar-relativistic, with the functionals in x2c-TZVPPall with added diffuse functions, and with no counterpoise correction. CCSD(T) is on restricted Hartree–Fock orbitals, with a frozen core and frozen natural orbitals, in x2c-TZVPPall, and MP2 adds the step to x2c-QZVPPall with diffuse functions, without extrapolating. Whatever the cluster leaves out, such as most of a molecule's binding by dispersion, stays the hybrid's. As a test of the cut, the change from r²SCAN+rVV10 to HSE06-D3(BJ) in the barrier differs by 0.03 eV between cluster and slab, or 2% of that value.", "zero_point_terms": "They are harmonic, from the vibrations of 14 atoms at and around the reacting bonds, with all the others held. Each is for r²SCAN+rVV10's own states, and needn't suit a method whose value is between others.", "warnings": "The optimiser's points go through the program's interface for dynamics, which can warn of a trajectory's energy whenever the search jumps to an unrelated structure. A real change of electronic state at a given structure shows against its single point, and is then listed as a doubt."}, "known_errors": ["This sort of step missed our check against measurements. Against 4 measured apparent activation energies, of silanes with silica's OH and of water with Al–CH₃, with zero-point terms added, r²SCAN+rVV10 was off by 0.27 eV on average (31% of their mean size), and too low in 2. On the same structures the error was 0.26 eV (30%) in HSE06-D3(BJ), 0.28 eV (33%) in rev-vdW-DF2, 0.48 eV (56%) in RPBE. Of 5 differences over 0.3 eV between those cases, r²SCAN+rVV10 had the right sign in 3, and was off by 0.45 eV (55%) on average. One reference was measured in supercritical CO₂, and one is our slope through two measured rates. No barrier of a metal precursor, or on a nitride, was checked. As a rough test of energies, one molecule's ligand exchanges in r²SCAN+rVV10 released this share of a whole cycle's measured heat, which includes the film's condensation: 72% for Al₂O₃.", "In 97 random steps of this kind, searched with one potential, a second search with twice the tries found a path more than 0.1 eV lower, or one with no barrier, in 16, where barriers averaged 0.9 eV. Three slower ones hadn't ended, and neither search can find a mechanism that wasn't among its routes.", "On our structures, mostly of non-metals, VASP's single points repeated 133 of r²SCAN+rVV10's barriers to 0.008 eV on average (1% of their mean size), and 159 reaction energies to 0.012 eV (1%). A finer k-mesh moved such values by under 0.01 eV on average (under 1%), and by 0.17 eV at most.", "Energies are electronic ones, extrapolated to no smearing, with no zero-point, thermal or entropy terms and no spin–orbit coupling. They hold for this slab and coverage, and the slab's size wasn't varied for this case."], "doubts": ["Some of these results are doubtful; see the notes after them."], "reacting_bonds": {"site_and_mechanism": "at the grafted V, with the molecule's proton passed on by an OH bonded to one Si", "bonds_to_form": ["V112–N116", "H117–O106", "H109–Cl114"], "bonds_to_break": ["N116–H117", "O106–H109"], "bonds_free_to_break_or_stay": ["V112–Cl114"]}, "outcome": "One saddle was found on the path. The path's largest rise is from the adsorbed complex to the products apart.", "values": [{"quantity": "barrier", "definition": "The energy of the saddle less that of the adsorbed complex. The path itself starts 0.19 eV above the latter, and no barrier between those two was calculated.", "eV": {"r²SCAN+rVV10": 1.69, "CCSD(T) on a cluster": 1.87, "HSE06-D3(BJ)": 1.77, "rev-vdW-DF2": 1.66, "RPBE": 1.8, "ωB97M-V on a cluster": 1.85}, "agreement": "The slab's 3 methods with dispersion span 0.11 eV, or 7% of r²SCAN+rVV10's value.", "zero_point_term_to_add_eV": {"r²SCAN+rVV10": -0.2}}, {"quantity": "saddle's energy from the gas", "definition": "The energy of the saddle less that of the reactants apart. It's negative where the saddle lies below the gas's level.", "eV": {"r²SCAN+rVV10": 0.38, "CCSD(T) on a cluster": 0.54, "HSE06-D3(BJ)": 0.4, "rev-vdW-DF2": 0.4, "RPBE": 0.77, "ωB97M-V on a cluster": 0.53}, "agreement": "The slab's 3 methods with dispersion agree on the sign, and span 0.02 eV, or 5% of r²SCAN+rVV10's value. RPBE, without dispersion, has the same sign as r²SCAN+rVV10.", "zero_point_term_to_add_eV": {"r²SCAN+rVV10": -0.08}}, {"quantity": "reverse barrier", "definition": "The energy of the saddle less that of the path's end.", "eV": {"r²SCAN+rVV10": 0.11, "CCSD(T) on a cluster": 0.27, "HSE06-D3(BJ)": 0.17, "rev-vdW-DF2": 0.12, "RPBE": 0.27, "ωB97M-V on a cluster": 0.26}, "agreement": "The slab's 3 methods with dispersion span 0.06 eV, or 55% of r²SCAN+rVV10's value.", "zero_point_term_to_add_eV": {"r²SCAN+rVV10": -0.04}}, {"quantity": "largest rise", "definition": "Each method's own largest rise from one state to a later one, between the reactants and the products, among the states that it calculated. In r²SCAN+rVV10 it's from the adsorbed complex to the products apart.", "eV": {"r²SCAN+rVV10": 1.93, "CCSD(T) on a cluster": 1.87, "HSE06-D3(BJ)": 1.86, "rev-vdW-DF2": 1.78, "RPBE": 1.8, "ωB97M-V on a cluster": 1.85}, "agreement": "The slab's 3 methods with dispersion span 0.15 eV, or 8% of r²SCAN+rVV10's value.", "zero_point_term_to_add_eV": {"r²SCAN+rVV10": -0.24}}, {"quantity": "adsorption energy", "definition": "The energy of the adsorbed complex less that of the reactants apart. It's negative where the gas binds. The value includes a change of the surface's own, in which O105–V112 parted. Only places near the reacting sites were searched.", "eV": {"r²SCAN+rVV10": -1.31, "CCSD(T) on a cluster": -1.32, "HSE06-D3(BJ)": -1.37, "rev-vdW-DF2": -1.26, "RPBE": -1.03, "ωB97M-V on a cluster": -1.32}, "agreement": "The slab's 3 methods with dispersion agree on the sign, and span 0.11 eV, or 8% of r²SCAN+rVV10's value. RPBE, without dispersion, has the same sign as r²SCAN+rVV10.", "zero_point_term_to_add_eV": {"r²SCAN+rVV10": 0.12}}, {"quantity": "reaction energy", "definition": "The energy of the products apart less that of the reactants apart. It's negative where the step releases energy. The surface after was relaxed from this path's end, and may not be in its lowest form.", "eV": {"r²SCAN+rVV10": 0.62, "CCSD(T) on a cluster": 0.45, "HSE06-D3(BJ)": 0.49, "rev-vdW-DF2": 0.52, "RPBE": 0.22, "ωB97M-V on a cluster": 0.49}, "agreement": "The slab's 3 methods with dispersion agree on the sign, and span 0.13 eV, or 21% of r²SCAN+rVV10's value. RPBE, without dispersion, has the same sign as r²SCAN+rVV10.", "zero_point_term_to_add_eV": {"r²SCAN+rVV10": -0.12}}, {"quantity": "reaction energy to the lowest product found", "definition": "The same equation's energy, to the lowest product of a separate search over sites and conformers, which a learned potential proposed and DFT relaxed. No path to that product was calculated. This case's series take this value. Its route or site, before it relaxed: at the grafted V, with the molecule's hydrogen going straight to the Cl. In it V112 is bonded to O98, N116, Cl114 and Cl115; N116 is bonded to H119, H118 and V112.", "eV": {"r²SCAN+rVV10": 0.37, "HSE06-D3(BJ)": 0.28, "rev-vdW-DF2": 0.29, "RPBE": 0.08}, "agreement": "The slab's 3 methods with dispersion agree on the sign, and span 0.09 eV, or 24% of r²SCAN+rVV10's value. RPBE, without dispersion, has the same sign as r²SCAN+rVV10."}, {"quantity": "reaction energy before anything leaves", "definition": "The energy of the path's end less that of the reactants apart.", "eV": {"r²SCAN+rVV10": 0.27, "CCSD(T) on a cluster": 0.27, "HSE06-D3(BJ)": 0.23, "rev-vdW-DF2": 0.27, "RPBE": 0.5, "ωB97M-V on a cluster": 0.27}, "agreement": "The slab's 3 methods with dispersion agree on the sign, and span 0.04 eV, or 15% of r²SCAN+rVV10's value. RPBE, without dispersion, has the same sign as r²SCAN+rVV10.", "zero_point_term_to_add_eV": {"r²SCAN+rVV10": -0.04}}, {"quantity": "desorption energy of what leaves", "definition": "The energy of the products apart less that of the path's end. It includes the surface's relaxation afterwards, and no barrier to it was searched for.", "eV": {"r²SCAN+rVV10": 0.35, "CCSD(T) on a cluster": 0.18, "HSE06-D3(BJ)": 0.26, "rev-vdW-DF2": 0.24, "RPBE": -0.28, "ωB97M-V on a cluster": 0.22}, "agreement": "The slab's 3 methods with dispersion agree on the sign, and span 0.11 eV, or 31% of r²SCAN+rVV10's value. RPBE, without dispersion, has the opposite sign to r²SCAN+rVV10.", "zero_point_term_to_add_eV": {"r²SCAN+rVV10": -0.08}}], "rate_constants": {"about": "log₁₀ of rates in s⁻¹ over one saddle at one site, by harmonic transition-state theory. Each takes its method's energies, and r²SCAN+rVV10's quantum vibrations of the atoms that the zero-point terms cover, with those under 50 cm⁻¹ raised to that. The spread is that of the methods with dispersion. It isn't the whole error, since tunnelling, other paths, anharmonic motion and the other atoms' entropy are left out. None is given where a barrier is too low for the theory, or from a molecule that the method binds by under 3kT. They haven't been checked against measurements, and aren't rates of growth or etching.", "tables": [{"of": "From the gas over the saddle. It's for a free site and an ideal gas at 1 Torr, and holds while adsorbed molecules mostly desorb again. None is given where they would mostly fill the site. The products lie above this saddle, so the whole step can be far slower.", "rates": [{"celsius": 300, "log10_per_second": {"r²SCAN+rVV10": null, "CCSD(T) on a cluster": null, "HSE06-D3(BJ)": null, "rev-vdW-DF2": -0.8, "RPBE": -4.1, "ωB97M-V on a cluster": null}}, {"celsius": 400, "log10_per_second": {"r²SCAN+rVV10": -0.3, "CCSD(T) on a cluster": -1.5, "HSE06-D3(BJ)": -0.4, "rev-vdW-DF2": -0.4, "RPBE": -3.2, "ωB97M-V on a cluster": -1.4}, "spread_in_decades": 1.2}]}, {"of": "From the adsorbed complex over the saddle. The molecule can desorb instead, so this doesn't rank gases by how readily they react. The products lie above this saddle, so the whole step can be far slower.", "rates": [{"celsius": 100, "log10_per_second": {"r²SCAN+rVV10": -8.0, "CCSD(T) on a cluster": -10.3, "HSE06-D3(BJ)": -9.0, "rev-vdW-DF2": -7.5, "RPBE": -9.5, "ωB97M-V on a cluster": -10.1}, "spread_in_decades": 2.8}, {"celsius": 200, "log10_per_second": {"r²SCAN+rVV10": -3.7, "CCSD(T) on a cluster": -5.6, "HSE06-D3(BJ)": -4.5, "rev-vdW-DF2": -3.4, "RPBE": -4.9, "ωB97M-V on a cluster": -5.4}, "spread_in_decades": 2.2}, {"celsius": 300, "log10_per_second": {"r²SCAN+rVV10": -1.0, "CCSD(T) on a cluster": -2.5, "HSE06-D3(BJ)": -1.6, "rev-vdW-DF2": -0.7, "RPBE": -1.9, "ωB97M-V on a cluster": -2.4}, "spread_in_decades": 1.8}, {"celsius": 400, "log10_per_second": {"r²SCAN+rVV10": 1.0, "CCSD(T) on a cluster": -0.3, "HSE06-D3(BJ)": 0.4, "rev-vdW-DF2": 1.2, "RPBE": 0.2, "ωB97M-V on a cluster": -0.2}, "spread_in_decades": 1.5}]}, {"of": "Backwards from the path's end over the saddle. The molecule can desorb instead, so this doesn't rank gases by how readily they react.", "rates": [{"celsius": 100, "log10_per_second": {"r²SCAN+rVV10": 10.9, "CCSD(T) on a cluster": 8.7, "HSE06-D3(BJ)": 10.2, "rev-vdW-DF2": 10.7, "RPBE": null, "ωB97M-V on a cluster": 8.9}, "spread_in_decades": 2.2}, {"celsius": 200, "log10_per_second": {"r²SCAN+rVV10": 11.1, "CCSD(T) on a cluster": null, "HSE06-D3(BJ)": 10.5, "rev-vdW-DF2": 10.9, "RPBE": null, "ωB97M-V on a cluster": 9.4}}, {"celsius": 300, "log10_per_second": {"r²SCAN+rVV10": 11.2, "CCSD(T) on a cluster": null, "HSE06-D3(BJ)": 10.7, "rev-vdW-DF2": 11.1, "RPBE": null, "ωB97M-V on a cluster": null}}, {"celsius": 400, "log10_per_second": {"r²SCAN+rVV10": 11.2, "CCSD(T) on a cluster": null, "HSE06-D3(BJ)": 10.8, "rev-vdW-DF2": null, "RPBE": null, "ωB97M-V on a cluster": null}}]}]}, "states": {"about": "All of these are r²SCAN+rVV10's, unless a key names another method. An atom's number is its place in the cell, and a bonded neighbour is any atom within about 1.3 times the sum of the covalent radii, which at a saddle can be a mere contact. Energies count from the surface before the step, with any arriving gas far away. An imaginary wavenumber is from DFT's curvature along a direction that the optimiser's model gave, so its size is a lower limit. Stiff vibrations are the harmonic ones above 1300 cm⁻¹, of the atoms around the reacting bonds alone. Atoms' moments are Hirshfeld's. A slab's gap and edges are those of the whole thin slab at its k-points, surface states and underside included, so they aren't the material's own. Where a molecule has no bound empty level, its LUMO is a state of its box. The dipole is the whole cell's, and is positive where its positive end is on top.", "in_order": [{"state": "the surface before the step", "is": "a minimum", "lengths_Å": {"H109–Cl114": 3.32, "O106–H109": 0.97, "V112–Cl114": 2.19}, "stiff_vibrations_per_cm": [3626, 3659], "bonded_neighbours_Å": {"O106": "H109 0.97, Si82 1.62", "H109": "O106 0.97", "V112": "O98 1.73, O105 2.26, Cl114 2.19, Cl113 2.20, Cl115 2.22", "Cl114": "V112 2.19"}, "bader_charges_e": {"O106": -1.47, "H109": 0.63, "V112": 2.0, "Cl114": -0.49}, "moments_muB": {"cell": 1.0, "V112": 0.94}, "gap_eV": {"r²SCAN+rVV10": 1.06, "HSE06-D3(BJ)": 2.99}, "band_edges_from_the_vacuum_eV": {"r²SCAN+rVV10": {"highest_filled": -6.65, "lowest_empty": -5.59}, "HSE06-D3(BJ)": {"highest_filled": -8.03, "lowest_empty": -5.03}}, "dipole_e_Å": -0.52}, {"state": "the arriving gas", "is": "a molecule of NH₃", "lengths_Å": {"N116–H117": 1.01}, "stiff_vibrations_per_cm": [1670, 1671, 3475, 3592, 3594], "bonded_neighbours_Å": {"N116": "H119 1.01, H117 1.01, H118 1.01", "H117": "N116 1.01"}, "bader_charges_e": {"N116": -1.05, "H117": 0.35}, "homo_lumo_gap_eV": {"r²SCAN+rVV10": 6.23, "HSE06-D3(BJ)": 6.76}}, {"state": "the adsorbed complex", "is": "a minimum off the path, the lowest that was found with the gas whole, which may lie at another site", "energy_eV": -1.31, "lengths_Å": {"N116–H117": 1.02, "N116–V112": 2.18, "H118–V112": 2.69}, "stiff_vibrations_per_cm": [1642, 1652, 3410, 3502, 3549, 3599, 3637], "bonded_neighbours_Å": {"V112": "O98 1.72, N116 2.18, Cl113 2.19, Cl115 2.19, Cl114 2.30", "N116": "H118 1.02, H117 1.02, H119 1.02, V112 2.18", "H117": "N116 1.02", "H118": "N116 1.02"}, "bader_charges_e": {"V112": 1.99, "N116": -1.12, "H117": 0.42, "H118": 0.42, "sum over the atoms from the gas": 0.15}, "moments_muB": {"cell": 1.0, "V112": 0.95}, "gap_eV": {"r²SCAN+rVV10": 1.11, "HSE06-D3(BJ)": 3.1}, "dipole_e_Å": -0.32, "other_bonds_since_the_reactants": "O105–V112 parted"}, {"state": "the path's start", "is": "a minimum", "energy_eV": -1.12, "lengths_Å": {"V112–N116": 2.15, "H117–O106": 2.04, "H109–Cl114": 2.48, "N116–H117": 1.02, "O106–H109": 0.97, "V112–Cl114": 2.22}, "other_bonds_since_the_reactants": "O105–V112 parted"}, {"state": "the saddle", "is": "a saddle", "energy_eV": 0.38, "lengths_Å": {"V112–N116": 1.9, "H117–O106": 1.03, "H109–Cl114": 1.44, "N116–H117": 1.68, "O106–H109": 1.36, "V112–Cl114": 2.59}, "angles_deg": {"H117–N116–V112": 106, "Cl114–V112–N116": 82, "N116–H117–O106": 151, "H109–O106–H117": 93, "O106–H109–Cl114": 163, "V112–Cl114–H109": 90}, "imaginary_wavenumber_per_cm": 200, "stiff_vibrations_per_cm": [1412, 1533, 2613, 3468, 3569, 3805], "bonded_neighbours_Å": {"O106": "H117 1.03, Si82 1.64", "H109": "Cl114 1.44", "V112": "O98 1.76, N116 1.90, Cl115 2.18, Cl113 2.21, Cl114 2.59", "Cl114": "H109 1.44, V112 2.59", "N116": "H118 1.01, H119 1.02, V112 1.90", "H117": "O106 1.03"}, "bader_charges_e": {"O106": -1.45, "H109": 0.5, "V112": 1.99, "Cl114": -0.51, "N116": -1.21, "H117": 0.64}, "moments_muB": {"cell": 1.0, "V112": 0.96}, "gap_eV": {"r²SCAN+rVV10": 1.14, "HSE06-D3(BJ)": 3.13}, "dipole_e_Å": -0.25, "other_bonds_since_the_reactants": "O105–V112 parted"}, {"state": "the path's end", "is": "a minimum", "energy_eV": 0.27, "lengths_Å": {"V112–N116": 1.82, "H117–O106": 0.97, "H109–Cl114": 1.36, "N116–H117": 3.82, "O106–H109": 1.55, "V112–Cl114": 2.72}, "stiff_vibrations_per_cm": [1510, 2002, 3510, 3625, 3662, 3795], "bonded_neighbours_Å": {"O106": "H117 0.97, Si82 1.65", "H109": "Cl114 1.36", "V112": "O98 1.78, N116 1.82, Cl115 2.20, Cl113 2.21, Cl114 2.72", "Cl114": "H109 1.36, V112 2.72", "N116": "H119 1.01, H118 1.01, V112 1.82", "H117": "O106 0.97"}, "bader_charges_e": {"O106": -1.42, "H109": 0.45, "V112": 1.99, "Cl114": -0.45, "N116": -1.16, "H117": 0.63}, "moments_muB": {"cell": 1.0, "V112": 0.97}, "gap_eV": {"r²SCAN+rVV10": 1.17, "HSE06-D3(BJ)": 3.18}, "dipole_e_Å": -0.06, "other_bonds_since_the_reactants": "O105–V112 parted"}, {"state": "the surface after the step", "is": "a minimum", "lengths_Å": {"V112–N116": 1.8, "H117–O106": 0.97, "N116–H117": 3.05}, "stiff_vibrations_per_cm": [1513, 3425, 3579, 3755, 3756], "bonded_neighbours_Å": {"O106": "H117 0.97, Si82 1.63", "V112": "O98 1.75, N116 1.80, Cl113 2.17, Cl115 2.19", "N116": "H118 1.01, H119 1.02, V112 1.80", "H117": "O106 0.97"}, "bader_charges_e": {"O106": -1.44, "V112": 1.97, "N116": -1.17, "H117": 0.62}, "moments_muB": {"cell": 1.0, "V112": 0.97}, "gap_eV": {"r²SCAN+rVV10": 1.19, "HSE06-D3(BJ)": 3.2}, "band_edges_from_the_vacuum_eV": {"r²SCAN+rVV10": {"highest_filled": -5.47, "lowest_empty": -4.29}, "HSE06-D3(BJ)": {"highest_filled": -6.94, "lowest_empty": -3.73}}, "dipole_e_Å": 0.1, "other_bonds_since_the_reactants": "O105–V112 parted"}, {"state": "the leaving gas", "is": "a molecule of HCl", "lengths_Å": {"H109–Cl114": 1.28}, "stiff_vibrations_per_cm": [2970], "bonded_neighbours_Å": {"H109": "Cl114 1.28", "Cl114": "H109 1.28"}, "bader_charges_e": {"H109": 0.29, "Cl114": -0.29}, "homo_lumo_gap_eV": {"r²SCAN+rVV10": 7.77, "HSE06-D3(BJ)": 8.29}}]}, "structures": {"about": "Positions in Å of the reacting groups and the atoms that hold them, with the vacuum along +z. The slab is periodic in its plane, so two bonded atoms may be printed a cell apart. The minima and saddles are r²SCAN+rVV10's.", "the path's start": "Si82 3.46 2.74 12.81; O98 3.25 -1.47 13.78; O106 3.20 2.14 14.29; H109 3.94 1.80 14.81; V112 3.29 -1.52 15.51; Cl113 1.89 -2.83 16.58; Cl114 4.38 0.10 16.56; Cl115 4.98 -2.98 15.69; N116 1.65 -0.12 15.50; H117 1.91 0.75 15.03; H118 0.83 -0.49 15.04; H119 1.37 0.12 16.45", "the saddle": "Si82 3.42 2.74 12.78; O98 3.43 -1.41 13.83; O106 3.27 2.13 14.29; H109 4.21 1.44 14.98; V112 2.90 -1.18 15.50; Cl113 1.09 -2.45 15.37; Cl114 4.86 0.48 15.84; Cl115 3.71 -2.19 17.26; N116 1.89 0.41 15.71; H117 2.52 1.52 14.61; H118 0.88 0.31 15.70; H119 2.17 1.01 16.48", "the path's end": "Si82 3.41 2.74 12.74; O98 3.26 -1.47 13.81; O106 3.09 2.11 14.24; H109 3.93 1.14 15.09; V112 3.25 -2.02 15.50; Cl113 2.02 -3.85 15.28; Cl114 4.61 0.30 15.92; Cl115 5.04 -2.90 16.42; N116 2.07 -1.20 16.62; H117 2.15 1.87 14.34; H118 1.23 -1.65 16.95; H119 2.21 -0.28 17.01"}, "notes_on_the_results": {"doubts": ["Another proposed path, which might be lower, came to nothing in DFT. The path has a hump, at which no saddle was found."]}, "run_times": ["search for the lowest product with the learned potential PET-MAD and D3(BJ), 2 runs (117 to 119 atoms): 331 to 433 s each on 16 vCPUs (AMD EPYC, Intel Xeon).", "first guesses at the step's saddles with the learned potential PET-MAD and D3(BJ), 2 runs (117 to 119 atoms): 344 to 502 s each on 16 vCPUs (AMD EPYC, Intel Xeon).", "relaxations with a learned potential, and not DFT, 3 runs (115 to 119 atoms): 25 to 35 s each on one shared H100.", "checks of the proposed structures with the learned potential PET-MAD and D3(BJ), 3 runs (117 to 119 atoms): 31 to 254 s each on 8 vCPUs (Intel Xeon).", "r²SCAN+rVV10 relaxation in our DFT code, with the learned potential PET-MAD choosing the steps, 15 runs (112 to 119 atoms): 32 to 578 s each on 16 vCPUs (AMD EPYC, Intel Xeon).", "r²SCAN+rVV10 single point in our DFT code, with a search for lower electronic states, 18 runs (112 to 119 atoms): 43 to 484 s each on 16 vCPUs (AMD EPYC, AMD EPYC 9755, Intel Xeon, Intel Xeon 6975P-C).", "r²SCAN+rVV10 relaxation of a molecule in our DFT code, with the learned potential PET-MAD choosing the steps, 3 runs (2 to 5 atoms): 9 to 296 s each on 8 vCPUs (AMD EPYC, Intel Xeon).", "r²SCAN+rVV10 single point of a molecule in our DFT code, with a search for lower electronic states, 3 runs (2 to 5 atoms): 18 to 210 s each on 8 vCPUs (AMD EPYC, AMD EPYC 9755, Intel Xeon).", "search for the step's paths with the learned potential PET-MAD and D3(BJ) (119 atoms): 8,860 s on 16 vCPUs (AMD EPYC).", "searches for saddles and their ends with a learned potential, and not DFT, 3 runs (119 atoms): 51 to 511 s each on one shared H100.", "turning groups about their bonds, with no energies: 3 s on 4 vCPUs (AMD EPYC).", "r²SCAN+rVV10 search for saddles and their ends in our DFT code, with the learned potential PET-MAD choosing the steps (119 atoms): 11,082 s on 16 vCPUs (AMD EPYC).", "rev-vdW-DF2 single point in our DFT code, with a search for lower electronic states, 2 runs (115 to 117 atoms): 63 to 298 s each on 16 vCPUs (AMD EPYC, Intel Xeon).", "RPBE single point in our DFT code, with a search for lower electronic states, 2 runs (115 to 117 atoms): 111 to 127 s each on 16 vCPUs (Intel Xeon).", "HSE06-D3(BJ) single point in our DFT code, with a search for lower electronic states, 2 runs (115 to 117 atoms): 15 to 23 s each on one H100.", "ωB97M-V single point in our DFT code, with a search for lower electronic states (117 atoms): 38 s on one H100.", "rev-vdW-DF2 single point of a molecule in our DFT code, with a search for lower electronic states, 2 runs (2 to 4 atoms): 10 to 13 s each on 8 vCPUs (AMD EPYC, AMD EPYC 9755).", "RPBE single point of a molecule in our DFT code, with a search for lower electronic states, 2 runs (2 to 4 atoms): 6 s each on 8 vCPUs (AMD EPYC, AMD EPYC 9755).", "HSE06-D3(BJ) single point of a molecule in our DFT code, with a search for lower electronic states, 2 runs (2 to 4 atoms): 10 to 11 s each on 8 vCPUs (AMD EPYC, AMD EPYC 9755).", "rev-vdW-DF2 single points on 4 structures in our DFT code, with a search for lower electronic states (119 atoms): 1,954 s on 16 vCPUs (Intel Xeon).", "RPBE single points on 4 structures in our DFT code, with a search for lower electronic states (119 atoms): 269 s on 16 vCPUs (Intel Xeon).", "HSE06-D3(BJ) single points on 4 structures in our DFT code, with a search for lower electronic states (119 atoms): 62 s on one H100.", "r²SCAN+rVV10 force constants by finite differences in our DFT code, 5 runs (115 to 119 atoms): 1,114 to 2,520 s each on 16 vCPUs (AMD EPYC, Intel Xeon).", "r²SCAN+rVV10 force constants by finite differences in our DFT code, 2 runs (2 to 4 atoms): 37 to 44 s each on 8 vCPUs (AMD EPYC, AMD EPYC 9755).", "single points of a molecule or a capped cluster in HSE06-D3(BJ), ωB97M-V, r²SCAN+rVV10, in a triple-zeta basis, in our DFT code, 7 runs (2 to 22 atoms): 3 to 170 s each on 8 vCPUs (AMD EPYC, AMD EPYC 9755, Intel Xeon).", "CCSD(T) of a molecule or a capped cluster in a triple-zeta basis, with MP2 in a quadruple-zeta one, in our DFT code, 5 runs (18 to 22 atoms): 534 to 2,309 s each on 32 vCPUs (AMD EPYC, Intel Xeon).", "CCSD(T) of a molecule or a capped cluster in a triple-zeta basis, with MP2 in a quadruple-zeta one, in our DFT code, 2 runs (2 to 4 atoms): 5 to 6 s each on 8 vCPUs (AMD EPYC, Intel Xeon)."]}